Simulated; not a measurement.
{"formula": "Cu2HgGeTeS3", "space_group": "Cm", "property": "Seebeck coefficient against doping and temperature", "of": {"carriers": "holes"}, "method": {"name": "Boltzmann equation at a constant relaxation time, on r²SCAN's bands with spin–orbit coupling", "program": "The DFT code and BoltzTraP2 26.3.1", "known_error": "In our tests on 18 doped crystals with gaps under 1 eV in r²SCAN, it missed 76 measured coefficients by 24 μV/K in the median, and nine in ten by under 100."}, "notes": ["BoltzTraP2 interpolated the bands from 597 k-points that symmetry leaves distinct, and misses further points near the edges by about 2 meV.", "The undoped values hang on the gap, and the coefficient above all on the assumption that electrons and holes have the same relaxation time.", "Each mass is that of one parabolic band with as many holes and the same conductivity or Seebeck coefficient. Those are of the holes alone, and count the undoped crystal's own among them.", "The values without an axis are for grains of all orientations side by side. In so low a symmetry the axes are the conductivity's principal ones, which are found anew at each doping and temperature.", "While one sign of carrier conducts, the coefficient depends on how the relaxation time changes with energy, and not on its length. The second set of values has scattering in proportion to the density of states, which in doped crystals missed measurements by more, nearly always falling short, and sometimes had the wrong sign.", "Doping only moves the Fermi level in the static crystal's bands, which is crude at 10²¹ per cm³. Phonon drag and polarons are left out, and whether the crystal can be so doped or so heated isn't calculated.", "The remaining notes are on the crystal's structure and ground state.", "r²SCAN puts Cu's and Ag's filled d levels too high, so such a compound's gap is typically 0.6 to 1.1 eV too narrow, and can close."], "caution": "Some of these results are doubtful; see the notes after them.", "values": {"net_doping_per_cm3": [1e+18, 1e+19, 1e+20, 1e+21], "seebeck_coefficient_microvolt_per_K": {"300 K": [422, 349, 196, 73], "600 K": [-107, 184, 290, 129], "900 K": [-102, -49, 267, 167]}, "seebeck_coefficient_with_scattering_by_density_of_states_microvolt_per_K": {"300 K": [-288, 154, 76, 38], "600 K": [-140, -202, -17, 66], "900 K": [-94, -108, -163, 52]}, "seebeck_coefficient_by_axis_microvolt_per_K": {"best conducting": {"300 K": [480, 360, 200, 71], "600 K": [-36, 276, 294, 126], "900 K": [-56, 15, 291, 161]}, "second": {"300 K": [377, 331, 187, 69], "600 K": [-120, 138, 279, 122], "900 K": [-120, -68, 246, 159]}, "third": {"300 K": [322, 348, 194, 84], "600 K": [-188, 34, 298, 151], "900 K": [-147, -126, 224, 196]}}, "conductivity_over_relaxation_time_1e18_per_ohm_m_s": {"300 K": [0.042, 0.36, 3.3, 28], "600 K": [0.59, 0.52, 3.0, 26], "900 K": [2.2, 2.0, 3.0, 23]}, "conductivity_over_relaxation_time_by_axis_1e18_per_ohm_m_s": {"best conducting": {"300 K": [0.065, 0.59, 5.6, 50], "600 K": [0.68, 0.76, 5.1, 46], "900 K": [2.7, 2.5, 4.9, 40]}, "second": {"300 K": [0.041, 0.33, 2.9, 23], "600 K": [0.6, 0.48, 2.5, 20], "900 K": [2.0, 1.8, 2.4, 18]}, "third": {"300 K": [0.02, 0.15, 1.4, 12], "600 K": [0.49, 0.32, 1.3, 12], "900 K": [1.9, 1.6, 1.6, 12]}}, "undoped_seebeck_coefficient_microvolt_per_K": {"300 K": -229, "600 K": -132, "900 K": -107}, "undoped_seebeck_coefficient_with_scattering_by_density_of_states_microvolt_per_K": {"300 K": -294, "600 K": -130, "900 K": -92}, "undoped_seebeck_coefficient_by_axis_microvolt_per_K": {"best conducting": {"300 K": -248, "600 K": -74, "900 K": -63}, "second": {"300 K": -150, "600 K": -139, "900 K": -125}, "third": {"300 K": -299, "600 K": -198, "900 K": -148}}, "undoped_conductivity_over_relaxation_time_1e18_per_ohm_m_s": {"300 K": 0.038, "600 K": 0.64, "900 K": 2.2}, "undoped_conductivity_over_relaxation_time_by_axis_1e18_per_ohm_m_s": {"best conducting": {"300 K": 0.045, "600 K": 0.72, "900 K": 2.7}, "second": {"300 K": 0.039, "600 K": 0.65, "900 K": 2.1}, "third": {"300 K": 0.031, "600 K": 0.55, "900 K": 1.9}}, "undoped_carriers_of_each_sign_per_cm3": {"300 K": 1.2e+17, "600 K": 3.1e+18, "900 K": 1.5e+19}, "fermi_level_below_the_valence_band_top_eV": {"300 K": [-0.08, -0.02, 0.06, 0.18], "600 K": [-0.18, -0.12, 0.0, 0.16], "900 K": [-0.23, -0.21, -0.08, 0.13]}, "conductivity_mass_in_electron_masses": {"300 K": [0.77, 0.79, 0.86, 1.0], "600 K": [0.93, 0.94, 0.96, 1.1], "900 K": [1.1, 1.1, 1.1, 1.2]}, "seebeck_mass_in_electron_masses": {"300 K": [1.4, 1.5, 2.0, 2.5], "600 K": [2.2, 2.2, 2.3, 2.5], "900 K": [2.3, 2.3, 2.4, 2.4]}, "highest_power_factor_over_relaxation_time_1e10_W_per_m_K2_s": {"300 K": 18, "600 K": 44, "900 K": 65}, "doping_at_that_power_factor_per_cm3": {"300 K": 4e+20, "600 K": 8e+20, "900 K": 1e+21}, "seebeck_coefficient_at_that_power_factor_microvolt_per_K": {"300 K": 116, "600 K": 147, "900 K": 167}, "gap_of_these_bands_eV": 0.18}, "structure": {"cell": {"a": 8.054, "b": 8.013, "c": 6.686, "beta": 125.65}, "sites": [["Cu", "4b", 0, 0.223, 0], ["Hg", "2a", 0.4894, 0, 0.4715], ["Ge", "2a", 0.9614, 0, 0.4617], ["Te", "2a", 0.3535, 0, 0.764], ["S", "2a", 0.8818, 0, 0.7364], ["S", "4b", 0.3461, 0.2755, 0.2049]], "relaxed_in": "r²SCAN", "starting_structure": "a calculated one from the Open Quantum Materials Database"}, "ground_state": {"method": "r²SCAN", "program": "dft", "energy_above_hull_meV_per_atom": 73, "magnetic_order": "none"}, "notes_on_the_results": {"notes": ["The undoped crystal's own electrons and holes change the coefficient by 10 μV/K or more up to 10¹⁸ per cm³ at 300 K, up to 10¹⁹ at 600 K and up to 10²⁰ at 900 K, and the second set's often at heavier doping and lower temperature too. Those values, of which some even have their sign reversed, hang on the gap, and on giving electrons and holes the same relaxation time. r²SCAN usually makes a gap too narrow. HSE06 gives these bands a gap of 0.80 eV.", "The bands have a gap of 0.18 eV, against a gap of 0.20 eV without spin–orbit coupling.", "Within 0.3 eV of their top, the valence bands have maxima at a point near k = (0.03, 0.03, −0.03) (one valley, in one spin–orbit branch) and at Γ (one valley, 0.20 eV lower). Here k is in the reciprocal axes of the conventional cell. Valleys with a barrier of under 15 meV between them count as one. Where the coupling parts the spins, a valley that is named for a point may lie beside it.", "The highest power factor is sought among the dopings of 10¹⁷ to 10²¹ per cm³ that give the coefficient the carriers' own sign, and leave the Fermi level within 0.5 eV of the gap. At 900 K it is still rising at one of those limits."]}, "run_times": {"this_property": ["r²SCAN+SOC single point with band energies, 4 runs (8 atoms, 5×5×5 k-mesh): from 30 s (bands at 72 k-points) to 1.9 min (bands at 267 k-points) on 16 vCPUs, summing to 4.2 min.", "BoltzTraP2, band interpolation and Boltzmann transport (8 atoms, 12 bands, 597 irreducible k-points): 41 s on 4 vCPUs (AMD EPYC).", "BoltzTraP2, band interpolation and search for valleys (8 atoms, 12 bands, 597 irreducible k-points): 33 s on 4 vCPUs (AMD EPYC).", "Together these used 72 vCPU-minutes."]}}